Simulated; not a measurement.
{"formula": "Ti2ZnGe3", "space_group": "Amm2", "property": "electric field gradients and quadrupole couplings", "method": {"name": "r²SCAN", "program": "dft", "known_error": "In our tests on 74 crystals, 83 quadrupole couplings of various elements lay typically 10% from the measured ones, and within 25% four times in five, though small ones can be far off."}, "notes": ["The gradients are for atoms at rest. Vzz is the tensor's principal value of largest size. A coupling is the size of eQVzz/h, for the isotope's tabulated quadrupole moment Q (Stone, IAEA, INDC(NDS)-0833, 2021). A site's number counts its element's sites in the structure's order."], "caution": "Some of these results are doubtful; see the notes after them.", "structure": {"cell": {"a": 3.666, "b": 3.675, "c": 13.96}, "sites": [["Ti", "2a", 0, 0, 0], ["Ti", "2b", 0.5, 0, 0.1909], ["Zn", "2a", 0, 0, 0.3437], ["Ge", "2a", 0, 0, 0.6655], ["Ge", "2b", 0.5, 0, 0.5282], ["Ge", "2b", 0.5, 0, 0.8493]], "relaxed_in": "r²SCAN", "starting_structure": "a calculated one, made by putting other elements into a structure from the Materials Project or the Crystallography Open Database and relaxing it with the learned potential PET-OMat"}, "values": {"sites": {"Ti1": {"Vzz_1e21_V_per_m2": -0.42, "asymmetry": 0.14, "isotope": "49Ti", "quadrupole_coupling_size_MHz": 2.53, "highest_NQR_line_MHz": 0.541}, "Ti2": {"Vzz_1e21_V_per_m2": 0.53, "asymmetry": 0.67, "isotope": "49Ti", "quadrupole_coupling_size_MHz": 3.15, "highest_NQR_line_MHz": 0.644}, "Zn": {"Vzz_1e21_V_per_m2": 0.38, "asymmetry": 0.7, "Vzz_axis": "along b", "isotope": "67Zn", "quadrupole_coupling_size_MHz": 1.11, "highest_NQR_line_MHz": 0.308}, "Ge1": {"Vzz_1e21_V_per_m2": 14.1, "asymmetry": 0.41, "isotope": "73Ge", "quadrupole_coupling_size_MHz": 67.0, "highest_NQR_line_MHz": 11.0}, "Ge2": {"Vzz_1e21_V_per_m2": 14.7, "asymmetry": 0.25, "isotope": "73Ge", "quadrupole_coupling_size_MHz": 69.8, "highest_NQR_line_MHz": 11.6}, "Ge3": {"Vzz_1e21_V_per_m2": 1.53, "asymmetry": 0.88, "isotope": "73Ge", "quadrupole_coupling_size_MHz": 7.24, "highest_NQR_line_MHz": 1.13}}}, "ground_state": {"method": "r²SCAN", "program": "dft", "energy_above_hull_meV_per_atom": 46, "magnetic_order": "none"}, "notes_on_the_results": {"notes": ["At Zn, a coarser mesh of k-points changes the gradient by 8%.", "At Ti1, Ti2, Ge1, Ge2 and Ge3, a coarser mesh of k-points may change the gradient by up to a quarter, or by 0.04 × 10²¹ V/m² where it is small.", "Where the asymmetry is near 1, Vzz's sign and axis say little."]}, "run_times": {"this_property": ["r²SCAN single point with electric field gradients (6 atoms, 3,960 k-points): 31 s on 16 vCPUs (AMD EPYC).", "r²SCAN single point with electric field gradients (6 atoms, 1,944 k-points): 50 s on 4 vCPUs (AMD EPYC).", "Together these used 12 vCPU-minutes."]}}